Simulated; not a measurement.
{"material": "amorphous Al₀.₈Ge₀.₂O₁.₆ on Ge", "family": "amorphous insulators on silicon, germanium and other cubic channels", "design": {"channel": "Ge", "host": "Al", "guest": "Ge", "share": 0.2, "nitrogen": 0}, "what": "one periodic stack of amorphous Al₀.₈Ge₀.₂O₁.₆ and Ge(001), with two interfaces", "formula": "Al44Ge99O104", "method": "A stack is periodic, with two abrupt interfaces on Ge(001), and has no native oxide, interlayer, hydrogen or fixed charge. The insulator has just enough extra anions to take the electrons of the faces' cut bonds. The insulator was melted and quenched between the faces by the learned potential PET-MAD, with every mass set to 25 u, under restraints that keep the channel whole, its back bonds free of anions, the anions apart and the film unpolarised. Then r²SCAN relaxed it for up to about eight steps at one k-point, with the channel's inner planes held, and lined up the two sides by the potentials at their atoms. The insulator's edges are medians over 6 cells of the glass alone, which PET-MAD quenched and r²SCAN relaxed. They are from PBE0 with 1/ε∞ of exact exchange, in one snapshot of PET-MAD's zero-point and 300 K vibrations. The channel's edges are HSE06's at r²SCAN's lattice, with the valence edge raised as spin–orbit coupling raises r²SCAN's. The code is our DFT code, but for the channel's lattice and spin–orbit shift and the glass's ε∞, which are VASP's.", "check_against_measurements": {"summary": "This method failed its check, against internal photoemission from one group on 12 channels and photoemission from seven groups on silicon. Between channels, a change in the insulator's conduction edge over the channel's valence edge was 0.68 eV off (root mean square), where 0.5 was allowed and predicting no change gives 0.70. A change of insulator was 0.69 eV off for electrons, against 0.64, and 0.87 for holes, against 0.92. Without silica, both were about twice as far off as predicting no change. Against internal photoemission, the conduction edges of insulators other than silica lay 0.5 eV too low on silicon, on average, and 0.5 eV too high on germanium. Barriers for holes were 0.7 eV too high on average, and Al₂O₃'s and HfO₂'s on silicon 0.9 to 2.3 eV too high. Nine of the alloy channels weren't compared, SiGe among them. The channel's gap, which the barrier for electrons subtracts, is unchecked, as are the density, the permittivity and the bonds.", "properties": {}}, "caveats": ["The potential feels no long-range field, and it sets where the ions near the interface end up, and so the interface's dipole. Melting eight pairs again in r²SCAN moved their mean barriers by up to 0.7 eV, and the standard errors leave that out.", "A stack has a gap if r²SCAN gives it over 0.3 eV at its one k-point. The others are averaged in, and the mean is unsound if they are the majority.", "By our own rule, a cell is partly crystallised if its cations' strongest Bragg peak is over half a perfect crystal's. Glassy ones have 0.15 to 0.4 of it, and some lie between.", "The hybrid's gaps of these glasses can miss those of real films by about 2 eV either way. Silica's is 9.9 eV against a measured 8.9 (Afanas'ev and Stesmans, 2000)."], "against_photoemission": "This very pair wasn't compared. In the check's Al₂O₃ on Ge, the insulator's conduction edge over the channel's valence edge is 0.58 eV above one group's measured value, and the barrier for holes is 0.48 eV above what follows from that group's gap of the insulator. This design may miss by another amount.", "this_stack": {"electron_barrier_ev": null, "hole_barrier_ev": null, "r2scan_gap_at_one_k_point_ev": 0.224}, "mean_of_all_stacks": {"electron_barrier_ev": null, "hole_barrier_ev": null, "percent_with_a_gap": 40.0}, "partly_crystallised": false, "strongest_bragg_peak_of_the_cations": 0.237, "mean_atom_of_the_channel_faces": {"bonds_to_insulator_anions": 2.062, "bonds_to_insulator_cations": 0.062, "bonds_along_the_face": 0.0, "share_with_under_four_bonds": 0.0}, "largest_force_left_ev_angstrom": 0.1, "quench_ps": 13.8, "structure_from_learned_potential": {"lattice_angstrom": [[11.361, 0.0, 0.0], [0.0, 11.361, 0.0], [0.0, 0.0, 32.575]], "sites_fractional": [["Ge", 0.9787, 0.9802, 0.4407], ["Ge", 0.2648, 0.2597, 0.4433], ["Ge", 0.9888, 0.4701, 0.4424], ["Ge", 0.2768, 0.7891, 0.4324], ["Ge", 0.4815, 0.9962, 0.4324], ["Ge", 0.7722, 0.2669, 0.4461], ["Ge", 0.5238, 0.5293, 0.4346], ["Ge", 0.776, 0.7484, 0.4424], ["Ge", 0.1238, 0.3646, 0.3965], ["Ge", 0.3776, 0.1406, 0.3903], ["Ge", 0.1264, 0.8901, 0.3926], ["Ge", 0.378, 0.6346, 0.3921], ["Ge", 0.6314, 0.3732, 0.3971], ["Ge", 0.8726, 0.1251, 0.3975], ["Ge", 0.6357, 0.8728, 0.3984], ["Ge", 0.8878, 0.62, 0.3961], ["Ge", 0.999, 0.2457, 0.3511], ["Ge", 0.2525, 0.0093, 0.3486], ["Ge", 0.0055, 0.7522, 0.3511], ["Ge", 0.2487, 0.4986, 0.3522], ["Ge", 0.5089, 0.2569, 0.3491], ["Ge", 0.7501, 0.0017, 0.3518], ["Ge", 0.5076, 0.7554, 0.35], ["Ge", 0.7539, 0.5014, 0.3518], ["Ge", 0.125, 0.125, 0.3052], ["Ge", 0.375, 0.375, 0.3052], ["Ge", 0.125, 0.625, 0.3052], ["Ge", 0.375, 0.875, 0.3052], ["Ge", 0.625, 0.125, 0.3052], ["Ge", 0.875, 0.375, 0.3052], ["Ge", 0.625, 0.625, 0.3052], ["Ge", 0.875, 0.875, 0.3052], ["Ge", 0.0, 0.0, 0.2616], ["Ge", 0.25, 0.25, 0.2616], ["Ge", 0.0, 0.5, 0.2616], ["Ge", 0.25, 0.75, 0.2616], ["Ge", 0.5, 0.0, 0.2616], ["Ge", 0.75, 0.25, 0.2616], ["Ge", 0.5, 0.5, 0.2616], ["Ge", 0.75, 0.75, 0.2616], ["Ge", 0.125, 0.375, 0.218], ["Ge", 0.375, 0.125, 0.218], ["Ge", 0.125, 0.875, 0.218], ["Ge", 0.375, 0.625, 0.218], ["Ge", 0.625, 0.375, 0.218], ["Ge", 0.875, 0.125, 0.218], ["Ge", 0.625, 0.875, 0.218], ["Ge", 0.875, 0.625, 0.218], ["Ge", 0.0, 0.25, 0.1744], ["Ge", 0.25, 0.0, 0.1744], ["Ge", 0.0, 0.75, 0.1744], ["Ge", 0.25, 0.5, 0.1744], ["Ge", 0.5, 0.25, 0.1744], ["Ge", 0.75, 0.0, 0.1744], ["Ge", 0.5, 0.75, 0.1744], ["Ge", 0.75, 0.5, 0.1744], ["Ge", 0.125, 0.125, 0.1308], ["Ge", 0.375, 0.375, 0.1308], ["Ge", 0.125, 0.625, 0.1308], ["Ge", 0.375, 0.875, 0.1308], ["Ge", 0.625, 0.125, 0.1308], ["Ge", 0.875, 0.375, 0.1308], ["Ge", 0.625, 0.625, 0.1308], ["Ge", 0.875, 0.875, 0.1308], ["Ge", 0.0088, 0.993, 0.0876], ["Ge", 0.2492, 0.2553, 0.0863], ["Ge", 0.0001, 0.4975, 0.0878], ["Ge", 0.2538, 0.7496, 0.0861], ["Ge", 0.5005, 0.0009, 0.0863], ["Ge", 0.7589, 0.2438, 0.0877], ["Ge", 0.5024, 0.4961, 0.0847], ["Ge", 0.7507, 0.752, 0.0896], ["Ge", 0.1222, 0.3806, 0.0417], ["Ge", 0.3799, 0.1336, 0.0447], ["Ge", 0.1446, 0.8855, 0.0416], ["Ge", 0.3668, 0.6192, 0.0411], ["Ge", 0.6509, 0.3797, 0.0448], ["Ge", 0.8818, 0.1131, 0.0458], ["Ge", 0.6351, 0.8784, 0.0453], ["Ge", 0.8776, 0.6286, 0.0486], ["Ge", 0.0096, 0.2319, 0.0038], ["Ge", 0.2422, 0.0417, 0.9955], ["Ge", 0.0081, 0.751, 0.0092], ["Ge", 0.2065, 0.533, 0.9942], ["Ge", 0.5259, 0.2494, 0.0075], ["Ge", 0.7917, 0.964, 0.9992], ["Ge", 0.5162, 0.7395, 0.0075], ["Ge", 0.7401, 0.5384, 0.0001], ["O", 0.033, 0.0716, 0.5812], ["O", 0.3564, 0.3802, 0.7716], ["O", 0.2605, 0.4025, 0.6858], ["O", 0.25, 0.4621, 0.9464], ["Ge", 0.1615, 0.8155, 0.8038], ["Al", 0.3777, 0.2702, 0.5731], ["O", 0.5059, 0.0138, 0.714], ["O", 0.6584, 0.2117, 0.8946], ["O", 0.8784, 0.3721, 0.463], ["O", 0.4618, 0.363, 0.684], ["O", 0.7235, 0.2069, 0.4945], ["O", 0.5398, 0.7386, 0.515], ["Ge", 0.2853, 0.9218, 0.5665], ["Ge", 0.9386, 0.2589, 0.9077], ["O", 0.5154, 0.3142, 0.8341], ["O", 0.5615, 0.7904, 0.6697], ["Al", 0.5266, 0.8639, 0.5421], ["O", 0.8691, 0.6006, 0.8725], ["O", 0.889, 0.8591, 0.4555], ["O", 0.2742, 0.5907, 0.5351], ["O", 0.0733, 0.5124, 0.4842], ["O", 0.9657, 0.9172, 0.6944], ["Al", 0.6699, 0.277, 0.8468], ["O", 0.176, 0.9639, 0.8233], ["Al", 0.9888, 0.9603, 0.6411], ["O", 0.3038, 0.02, 0.9479], ["O", 0.0504, 0.7599, 0.8342], ["O", 0.3544, 0.1245, 0.8623], ["O", 0.8682, 0.3607, 0.7601], ["Al", 0.724, 0.4188, 0.7443], ["O", 0.6362, 0.2732, 0.7295], ["O", 0.9131, 0.2725, 0.9653], ["O", 0.6201, 0.85, 0.5888], ["O", 0.4885, 0.6152, 0.5992], ["O", 0.6753, 0.6006, 0.6341], ["Al", 0.8797, 0.771, 0.625], ["Al", 0.8651, 0.9503, 0.7359], ["O", 0.2607, 1.0, 0.612], ["O", 0.0112, 0.3895, 0.6874], ["O", 0.1019, 0.4009, 0.7768], ["O", 0.8383, 0.9277, 0.6227], ["O", 0.7465, 0.0345, 0.7274], ["Al", 0.5037, 0.8523, 0.7123], ["Al", 0.6281, 0.1136, 0.7134], ["Al", 0.8276, 0.8856, 0.9054], ["O", 0.1183, 0.5906, 0.8887], ["O", 0.8315, 0.9793, 0.8645], ["Al", 0.3977, 0.0874, 0.913], ["Al", 0.7194, 0.7067, 0.761], ["O", 0.1195, 0.7007, 0.6913], ["O", 0.2039, 0.7307, 0.4732], ["O", 0.4358, 0.4582, 0.8961], ["O", 0.0623, 0.3485, 0.9072], ["Ge", 0.6205, 0.1179, 0.5195], ["O", 0.2623, 0.1758, 0.5582], ["O", 0.0155, 0.0445, 0.4872], ["O", 0.9775, 0.1827, 0.8183], ["O", 0.8823, 0.9096, 0.5444], ["O", 0.6092, 0.6209, 0.9936], ["Al", 0.4453, 0.6499, 0.7699], ["Al", 0.7655, 0.577, 0.6776], ["O", 0.3972, 0.248, 0.9205], ["O", 0.384, 0.8015, 0.5706], ["Al", 0.5453, 0.8323, 0.9157], ["O", 0.0985, 0.7908, 0.7546], ["Ge", 0.129, 0.4116, 0.6557], ["O", 0.7681, 0.9978, 0.9454], ["O", 0.5153, 0.51, 0.745], ["O", 0.0333, 0.8084, 0.6239], ["Al", 0.1358, 0.637, 0.506], ["Al", 0.3974, 0.31, 0.8688], ["O", 0.9413, 0.0023, 0.7799], ["Al", 0.1445, 0.1147, 0.7021], ["O", 0.4479, 0.377, 0.9904], ["O", 0.39, 0.4157, 0.563], ["O", 0.3139, 0.3709, 0.4766], ["O", 0.2032, 0.186, 0.8008], ["O", 0.63, 0.176, 0.661], ["O", 0.2616, 0.1375, 0.4759], ["O", 0.7797, 0.7038, 0.4978], ["O", 0.7034, 0.7863, 0.9133], ["O", 0.8422, 0.7957, 0.7434], ["O", 0.5595, 0.7574, 0.7541], ["O", 0.4633, 0.5672, 0.8178], ["Ge", 0.1661, 0.1257, 0.603], ["O", 0.881, 0.6842, 0.6707], ["Al", 0.7411, 0.9541, 0.5766], ["Al", 0.6261, 0.6175, 0.5064], ["Al", 0.6111, 0.5046, 0.5941], ["O", 0.0931, 0.528, 0.625], ["O", 0.6154, 0.3593, 0.6168], ["Al", 0.7514, 0.5276, 0.8354], ["O", 0.4735, 0.7281, 0.8876], ["O", 0.4919, 0.5176, 0.4884], ["O", 0.5317, 0.9976, 0.9115], ["O", 0.4296, 0.2179, 0.6204], ["O", 0.2636, 0.6832, 0.6216], ["Al", 0.5874, 0.2016, 0.609], ["Ge", 0.6144, 0.3301, 0.676], ["O", 0.1966, 0.2728, 0.6295], ["O", 0.2989, 0.1489, 0.6957], ["O", 0.1021, 0.6459, 0.9819], ["O", 0.8078, 0.3774, 0.849], ["Al", 0.8695, 0.2909, 0.8087], ["O", 0.491, 0.2, 0.5413], ["Al", 0.6489, 0.0979, 0.9279], ["O", 0.6506, 0.6141, 0.4498], ["O", 0.0854, 0.0804, 0.6537], ["Al", 0.0721, 0.1021, 0.7795], ["O", 0.6488, 0.9646, 0.5252], ["O", 0.1593, 0.9056, 0.5391], ["Ge", 0.002, 0.6826, 0.8771], ["O", 0.7383, 0.4197, 0.6852], ["O", 0.8253, 0.7045, 0.5819], ["Al", 0.4986, 0.5875, 0.8705], ["O", 0.0467, 0.1941, 0.7338], ["O", 0.4861, 0.8252, 0.9658], ["Ge", 0.2943, 0.068, 0.8169], ["Al", 0.3426, 0.2692, 0.6641], ["Al", 0.0124, 0.346, 0.7385], ["O", 0.3802, 0.892, 0.4536], ["O", 0.6506, 0.5528, 0.8784], ["Al", 0.1207, 0.6785, 0.6381], ["Al", 0.365, 0.4671, 0.5136], ["Al", 0.8637, 0.066, 0.8233], ["O", 0.7978, 0.5513, 0.9517], ["O", 0.7548, 0.1799, 0.8147], ["Al", 0.7531, 0.6334, 0.9084], ["O", 0.7465, 0.5794, 0.7311], ["O", 0.663, 0.5234, 0.5461], ["O", 0.5978, 0.1472, 0.9766], ["O", 0.6675, 0.4279, 0.7962], ["O", 0.257, 0.3742, 0.8537], ["Al", 0.2253, 0.3438, 0.7991], ["O", 0.3968, 0.034, 0.7813], ["O", 0.3328, 0.6143, 0.7299], ["Al", 0.1667, 0.4487, 0.8937], ["O", 0.5057, 0.0923, 0.4772], ["O", 0.6785, 0.1123, 0.5774], ["O", 0.9472, 0.7879, 0.9117], ["Al", 0.2388, 0.7417, 0.7287], ["O", 0.3435, 0.8596, 0.7156], ["Al", 0.3934, 0.3926, 0.9419], ["Al", 0.3447, 0.018, 0.7299], ["Al", 0.5054, 0.4278, 0.7929], ["Ge", 0.8828, 0.7509, 0.5353], ["Ge", 0.3471, 0.6511, 0.5798], ["Al", 0.3776, 0.4618, 0.7221], ["Al", 0.9827, 0.7653, 0.7131], ["Al", 0.5851, 0.7309, 0.6233], ["O", 0.2956, 0.7514, 0.788], ["O", 0.1204, 0.1352, 0.9844], ["O", 0.1801, 0.0206, 0.7429], ["O", 0.8984, 0.8512, 0.9888], ["O", 0.7394, 0.659, 0.8095], ["O", 0.4056, 0.9817, 0.5379], ["Al", 0.3716, 0.1143, 0.5119], ["O", 0.0255, 0.7044, 0.5336], ["Al", 0.025, 0.9835, 0.5357]]}, "structure_after_r2scan": {"lattice_angstrom": [[11.361, 0.0, 0.0], [0.0, 11.361, 0.0], [0.0, 0.0, 32.575]], "sites_fractional": [["Ge", 0.9706, 0.9752, 0.437], ["Ge", 0.2593, 0.2551, 0.4399], ["Ge", 0.9809, 0.4631, 0.4404], ["Ge", 0.2697, 0.7814, 0.4297], ["Ge", 0.4729, 0.9905, 0.4317], ["Ge", 0.7624, 0.259, 0.4437], ["Ge", 0.516, 0.5256, 0.4323], ["Ge", 0.7663, 0.7419, 0.4401], ["Ge", 0.119, 0.3614, 0.3942], ["Ge", 0.3742, 0.1357, 0.3885], ["Ge", 0.1212, 0.8857, 0.3907], ["Ge", 0.3734, 0.6304, 0.3897], ["Ge", 0.6246, 0.3692, 0.3959], ["Ge", 0.8665, 0.1214, 0.3949], ["Ge", 0.6286, 0.8699, 0.3977], ["Ge", 0.8818, 0.6152, 0.3947], ["Ge", 0.9947, 0.2427, 0.35], ["Ge", 0.2488, 0.0056, 0.3482], ["Ge", 0.001, 0.7476, 0.3504], ["Ge", 0.2451, 0.4954, 0.3509], ["Ge", 0.5052, 0.253, 0.3482], ["Ge", 0.7446, 0.9971, 0.3508], ["Ge", 0.5046, 0.7528, 0.3495], ["Ge", 0.7502, 0.497, 0.3513], ["Ge", 0.125, 0.125, 0.3052], ["Ge", 0.375, 0.375, 0.3052], ["Ge", 0.125, 0.625, 0.3052], ["Ge", 0.375, 0.875, 0.3052], ["Ge", 0.625, 0.125, 0.3052], ["Ge", 0.875, 0.375, 0.3052], ["Ge", 0.625, 0.625, 0.3052], ["Ge", 0.875, 0.875, 0.3052], ["Ge", 0.0, 0.0, 0.2616], ["Ge", 0.25, 0.25, 0.2616], ["Ge", 0.0, 0.5, 0.2616], ["Ge", 0.25, 0.75, 0.2616], ["Ge", 0.5, 0.0, 0.2616], ["Ge", 0.75, 0.25, 0.2616], ["Ge", 0.5, 0.5, 0.2616], ["Ge", 0.75, 0.75, 0.2616], ["Ge", 0.125, 0.375, 0.218], ["Ge", 0.375, 0.125, 0.218], ["Ge", 0.125, 0.875, 0.218], ["Ge", 0.375, 0.625, 0.218], ["Ge", 0.625, 0.375, 0.218], ["Ge", 0.875, 0.125, 0.218], ["Ge", 0.625, 0.875, 0.218], ["Ge", 0.875, 0.625, 0.218], ["Ge", 0.0, 0.25, 0.1744], ["Ge", 0.25, 0.0, 0.1744], ["Ge", 0.0, 0.75, 0.1744], ["Ge", 0.25, 0.5, 0.1744], ["Ge", 0.5, 0.25, 0.1744], ["Ge", 0.75, 0.0, 0.1744], ["Ge", 0.5, 0.75, 0.1744], ["Ge", 0.75, 0.5, 0.1744], ["Ge", 0.125, 0.125, 0.1308], ["Ge", 0.375, 0.375, 0.1308], ["Ge", 0.125, 0.625, 0.1308], ["Ge", 0.375, 0.875, 0.1308], ["Ge", 0.625, 0.125, 0.1308], ["Ge", 0.875, 0.375, 0.1308], ["Ge", 0.625, 0.625, 0.1308], ["Ge", 0.875, 0.875, 0.1308], ["Ge", 0.0041, 0.9955, 0.0872], ["Ge", 0.248, 0.2561, 0.0865], ["Ge", 0.9969, 0.5002, 0.0879], ["Ge", 0.2509, 0.7506, 0.0857], ["Ge", 0.4979, 0.0026, 0.0861], ["Ge", 0.7546, 0.2468, 0.0872], ["Ge", 0.4984, 0.4977, 0.0844], ["Ge", 0.7483, 0.7532, 0.0891], ["Ge", 0.118, 0.3807, 0.0422], ["Ge", 0.3732, 0.1324, 0.0433], ["Ge", 0.1368, 0.8849, 0.0407], ["Ge", 0.3606, 0.6186, 0.0391], ["Ge", 0.6419, 0.3787, 0.0431], ["Ge", 0.8743, 0.1134, 0.0443], ["Ge", 0.6272, 0.8753, 0.0442], ["Ge", 0.8697, 0.6261, 0.0469], ["Ge", 0.0059, 0.2339, 0.0049], ["Ge", 0.2307, 0.0418, 0.9946], ["Ge", 0.9996, 0.7509, 0.0084], ["Ge", 0.1933, 0.5327, 0.9924], ["Ge", 0.5141, 0.2513, 0.0056], ["Ge", 0.7828, 0.9608, 0.9983], ["Ge", 0.5097, 0.7364, 0.0058], ["Ge", 0.7309, 0.5358, 0.9981], ["O", 0.0204, 0.0836, 0.5729], ["O", 0.3376, 0.3713, 0.7686], ["O", 0.2403, 0.3947, 0.6832], ["O", 0.2301, 0.4591, 0.9434], ["Ge", 0.1237, 0.8162, 0.8024], ["Al", 0.3632, 0.2657, 0.5711], ["O", 0.4832, 0.0061, 0.7117], ["O", 0.6353, 0.2, 0.8925], ["O", 0.8682, 0.3658, 0.4583], ["O", 0.4404, 0.3549, 0.6806], ["O", 0.7116, 0.1992, 0.4914], ["O", 0.5293, 0.7399, 0.5088], ["Ge", 0.2702, 0.9162, 0.5634], ["Ge", 0.922, 0.2578, 0.9113], ["O", 0.4943, 0.3037, 0.8315], ["O", 0.5364, 0.7869, 0.6658], ["Al", 0.5126, 0.8591, 0.539], ["O", 0.8459, 0.5924, 0.8695], ["O", 0.8815, 0.8526, 0.4491], ["O", 0.2617, 0.5857, 0.5318], ["O", 0.0623, 0.5021, 0.483], ["O", 0.9447, 0.9073, 0.6932], ["Al", 0.6479, 0.2648, 0.8455], ["O", 0.1391, 0.9707, 0.8181], ["Al", 0.9695, 0.9475, 0.6417], ["O", 0.2875, 0.0147, 0.9464], ["O", 0.0127, 0.7642, 0.8332], ["O", 0.3308, 0.118, 0.86], ["O", 0.8469, 0.35, 0.7577], ["Al", 0.7039, 0.4117, 0.7424], ["O", 0.6137, 0.2637, 0.7274], ["O", 0.9152, 0.2928, 0.9674], ["O", 0.6058, 0.8415, 0.5853], ["O", 0.4731, 0.6097, 0.5958], ["O", 0.6597, 0.5963, 0.6314], ["Al", 0.8641, 0.7597, 0.6226], ["Al", 0.8428, 0.941, 0.7345], ["O", 0.243, 0.995, 0.6083], ["O", 0.9893, 0.3752, 0.6838], ["O", 0.0843, 0.3953, 0.7709], ["O", 0.8234, 0.9173, 0.6193], ["O", 0.7255, 0.0236, 0.7225], ["Al", 0.4815, 0.8453, 0.7097], ["Al", 0.6064, 0.1048, 0.7114], ["Al", 0.8059, 0.8783, 0.9045], ["O", 0.0986, 0.5879, 0.883], ["O", 0.8111, 0.9697, 0.8629], ["Al", 0.3783, 0.0828, 0.911], ["Al", 0.7021, 0.6982, 0.7587], ["O", 0.1031, 0.691, 0.691], ["O", 0.1915, 0.713, 0.4671], ["O", 0.4138, 0.4527, 0.8925], ["O", 0.0428, 0.3444, 0.8998], ["Ge", 0.6067, 0.1144, 0.5181], ["O", 0.2522, 0.1701, 0.5541], ["O", 0.0025, 0.0424, 0.483], ["O", 0.9552, 0.1745, 0.8159], ["O", 0.8695, 0.9068, 0.5406], ["O", 0.6032, 0.6213, 0.9887], ["Al", 0.4431, 0.6315, 0.7647], ["Al", 0.7475, 0.5678, 0.6754], ["O", 0.3748, 0.2435, 0.9176], ["O", 0.3679, 0.7938, 0.5658], ["Al", 0.5244, 0.8252, 0.9133], ["O", 0.0669, 0.7836, 0.753], ["Ge", 0.1089, 0.4028, 0.6537], ["O", 0.7495, 0.9903, 0.9443], ["O", 0.5001, 0.4949, 0.7407], ["O", 0.0171, 0.7997, 0.6227], ["Al", 0.1246, 0.6291, 0.5035], ["Al", 0.3755, 0.3051, 0.8663], ["O", 0.917, 0.9933, 0.7781], ["Al", 0.1212, 0.1044, 0.6991], ["O", 0.436, 0.3757, 0.9861], ["O", 0.3753, 0.41, 0.5591], ["O", 0.3067, 0.3723, 0.4705], ["O", 0.1825, 0.1823, 0.7962], ["O", 0.6109, 0.1684, 0.6588], ["O", 0.2522, 0.134, 0.4724], ["O", 0.7696, 0.7016, 0.4951], ["O", 0.682, 0.7786, 0.9108], ["O", 0.8202, 0.7866, 0.7404], ["O", 0.5438, 0.7472, 0.7496], ["O", 0.4475, 0.5584, 0.8138], ["Ge", 0.1483, 0.1213, 0.5994], ["O", 0.864, 0.6736, 0.6681], ["Al", 0.7261, 0.9481, 0.574], ["Al", 0.6142, 0.6163, 0.5042], ["Al", 0.5969, 0.4985, 0.5917], ["O", 0.0775, 0.5215, 0.6233], ["O", 0.5968, 0.3535, 0.6139], ["Al", 0.7286, 0.5184, 0.834], ["O", 0.4532, 0.7233, 0.8838], ["O", 0.4805, 0.5172, 0.4855], ["O", 0.5113, 0.9908, 0.9091], ["O", 0.4126, 0.21, 0.6177], ["O", 0.2451, 0.6799, 0.618], ["Al", 0.5715, 0.1962, 0.6072], ["Ge", 0.5928, 0.3215, 0.6746], ["O", 0.1802, 0.2669, 0.6253], ["O", 0.2755, 0.1394, 0.6919], ["O", 0.0888, 0.6442, 0.9794], ["O", 0.7829, 0.3676, 0.8466], ["Al", 0.8459, 0.2816, 0.807], ["O", 0.4781, 0.1974, 0.5384], ["Al", 0.6287, 0.0889, 0.927], ["O", 0.6429, 0.6098, 0.447], ["O", 0.0641, 0.071, 0.6492], ["Al", 0.0511, 0.0906, 0.7783], ["O", 0.6354, 0.9606, 0.5226], ["O", 0.1462, 0.9039, 0.5343], ["Ge", 0.9769, 0.6758, 0.8753], ["O", 0.7166, 0.4115, 0.6826], ["O", 0.8151, 0.6962, 0.5783], ["Al", 0.4776, 0.5822, 0.8675], ["O", 0.0227, 0.1814, 0.7311], ["O", 0.4702, 0.8167, 0.9636], ["Ge", 0.2696, 0.0642, 0.8148], ["Al", 0.3226, 0.2601, 0.6615], ["Al", 0.9901, 0.3335, 0.7357], ["O", 0.3685, 0.8877, 0.4506], ["O", 0.6286, 0.5459, 0.8766], ["Al", 0.1058, 0.671, 0.638], ["Al", 0.3535, 0.4631, 0.5101], ["Al", 0.8425, 0.0574, 0.8221], ["O", 0.7852, 0.5421, 0.9487], ["O", 0.7321, 0.1695, 0.8122], ["Al", 0.7323, 0.6256, 0.907], ["O", 0.7293, 0.571, 0.7286], ["O", 0.6481, 0.5214, 0.5436], ["O", 0.5806, 0.1451, 0.9745], ["O", 0.6463, 0.4196, 0.7933], ["O", 0.2371, 0.3708, 0.8497], ["Al", 0.2041, 0.3392, 0.7958], ["O", 0.3711, 0.0262, 0.7792], ["O", 0.3169, 0.6074, 0.7303], ["Al", 0.1482, 0.4467, 0.8907], ["O", 0.493, 0.0878, 0.4753], ["O", 0.6637, 0.1077, 0.5752], ["O", 0.9224, 0.7769, 0.9111], ["Al", 0.2178, 0.7348, 0.7315], ["O", 0.3229, 0.8496, 0.7142], ["Al", 0.3732, 0.3884, 0.9391], ["Al", 0.3209, 0.0081, 0.7279], ["Al", 0.4864, 0.4148, 0.7904], ["Ge", 0.8726, 0.7484, 0.5329], ["Ge", 0.3309, 0.6448, 0.5775], ["Al", 0.3561, 0.4523, 0.7199], ["Al", 0.9624, 0.7549, 0.7118], ["Al", 0.5676, 0.7254, 0.6208], ["O", 0.257, 0.7538, 0.788], ["O", 0.1146, 0.141, 0.9821], ["O", 0.1582, 0.0095, 0.7388], ["O", 0.8917, 0.8524, 0.9868], ["O", 0.7136, 0.6475, 0.8067], ["O", 0.3925, 0.9765, 0.5354], ["Al", 0.3562, 0.111, 0.5108], ["O", 0.0144, 0.7035, 0.5281], ["Al", 0.0121, 0.9838, 0.532]]}, "definitions": "The barrier for holes is the channel's valence edge less the insulator's, and that for electrons is the insulator's conduction edge less the channel's. By our own rule, the glass's valence edge passes over one filled level for every 20 anions, which in oxides usually puts it 0.2 to 0.7 eV under the highest, and with nitrogen can put it further. Its conduction edge passes over up to as many empty levels that are spread over fewer than ten atoms.", "notes_on_the_results": {"why_null": "Most of this design's stacks have no gap, so charge can cross their interfaces and pin the line-up. The mean barriers are left null, as are those of each stack with no gap."}, "run_times": ["r²SCAN and HSE06 on the channel's crystal in our DFT code (8 atoms): 44 s on 16 vCPUs (Intel Xeon).", "melt, quench and vibrations of the glass with PET-MAD, 6 runs (117 atoms): 2,836 to 7,201 s each on 4 vCPUs (AMD EPYC).", "r²SCAN relaxation of the glass in our DFT code, 6 runs (117 atoms): 116 to 403 s each on 16 vCPUs (AMD EPYC, Intel Xeon).", "levels of the glass in our DFT code, once with HSE06 and twice with dielectric-dependent PBE0, 6 runs (117 atoms): 180 to 620 s each on 16 vCPUs (AMD EPYC, Intel Xeon).", "melt and quench of the insulator on the channel with PET-MAD, 10 runs (247 atoms): 576 to 3,037 s each on 16 vCPUs (AMD EPYC, Intel Xeon).", "r²SCAN relaxation of the stack in our DFT code, 10 runs (247 atoms): 176 to 418 s each on 16 vCPUs (AMD EPYC, Intel Xeon)."]}